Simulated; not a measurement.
{"formula": "Cs3SrCd2F9", "space_group": "P-3m1", "property": "orbital make-up of the electronic states", "method": {"name": "r²SCAN, with Löwdin's projections of the states", "program": "our DFT code", "known_error": "In our tests on 61 crystals, our DFT code and VASP agreed within 0.05 eV on a centre and 1 point on a share nine times in ten, but another choice of orbitals often changes a share by 10 to 60% of itself, and typically moves a centre by 0.1 eV, or by 0.3 for an early metal's d and 0.7 for a metal's p."}, "notes": ["Our DFT code projects the states on free atoms' orbitals, made orthogonal by Löwdin's method, and our own script averages over energy, so counts and shares are approximate.", "A shell's centre is the mean energy of the middle 80% of its filled states, over all its element's atoms, and its marks are the means around their 10% and 90% points. Its count includes its share of the bonds, so a formally empty shell has one too.", "What a shell has below the lowest energy that is counted, as in the 2s bands of N, O and F, is left out, so its count can be short.", "In our tests against measurement (in arXiv:1505.05245 and arXiv:2007.11150), r²SCAN put the d states of Zn and Cd 1.6 to 3.2 eV too high.", "Energies are from the valence-band top, and states are counted down to −12 eV, or −17 for Cs 5p and Cd 4d. A shell may have gaps between its marks, so its centre is a mean and needn't be a level. Weight in a distant band can pull a mark far out, and the centre too.", "The shares of the highest filled and the lowest empty state are means over any states that are degenerate with them. Those within 0.3 eV can differ, since a flatter band nearby can outweigh that state.", "The empty d shell of Sr is projected on for the shares, and not for the counts.", "The empty d shell of Cs isn't projected on, so the other atoms' shares take in part of that weight.", "The d shell of Sr is wide enough to take in part of the neighbours' states, so its weight in the filled states can be too high.", "These states are calculated without spin–orbit coupling, which would split Cs 5p.", "The remaining notes are on the crystal's structure and ground state.", "The gap of a halide in r²SCAN is typically 25 to 35% too narrow, by our tests."], "caution": "Some of these results are doubtful; see the notes after them.", "structure": {"cell": {"a": 6.453, "c": 7.926}, "sites": [["Cs", "1a", 0, 0, 0], ["Cs", "2d", "1/3", "2/3", 0.3266], ["Sr", "1b", 0, 0, 0.5], ["Cd", "2d", "1/3", "2/3", 0.8406], ["F", "3e", 0.5, 0, 0], ["F", "6i", 0.1724, 0.8276, 0.6762]], "relaxed_in": "r²SCAN", "starting_structure": "a calculated one from the Alexandria database"}, "values": {"filled_shells": {"Cs 5p": {"electrons_per_atom": 5.9, "centre_eV": -5.2, "lower_mark_eV": -5.5, "upper_mark_eV": -4.2}, "Cd 4d": {"electrons_per_atom": 9.9, "centre_eV": -4.85, "lower_mark_eV": -5.5, "upper_mark_eV": -2.6}, "F 2p": {"electrons_per_atom": 5.8, "centre_eV": -1.41, "lower_mark_eV": -3.3, "upper_mark_eV": -0.8}}, "shares_within_0.3_eV_of_the_valence_band_top_percent": {"F 2p": 76, "Cd 4d": 22, "Sr 4d": 1, "the rest": 2}, "shares_within_0.3_eV_of_the_conduction_band_bottom_percent": {"F 2p": 6, "the rest": 94}, "shares_of_the_highest_filled_state_percent": {"F 2p": 77, "Cd 4d": 21, "the rest": 2}, "shares_of_the_lowest_empty_state_percent": {"F 2p": 5, "the rest": 95}}, "ground_state": {"method": "r²SCAN", "program": "our DFT code", "energy_above_hull_meV_per_atom": 11, "magnetic_order": "none"}, "notes_on_the_results": {"notes": ["The highest energy at which Cs 5p holds most of the states is −5.00 eV, with no empty range between that and the next filled states.", "The rest of the states lies in shells that aren't named, such as most elements' outer s, or in no orbital, as between the atoms. At the conduction-band bottom it is so large that the named shells are a poor description. Most metals' empty p shells aren't projected on, so their neighbours' counts and shares take in part of that weight."]}, "run_times": {"this_property": ["Our DFT code, r²SCAN single point with density of states, 2 runs (15 atoms, 100 k-points, 700-point k-mesh for the density of states): 20 to 23 s each on 16 vCPUs (Intel Xeon).", "Of these, the runs added for the analysis of the shells (methods run: r²SCAN) used 5.3 vCPU-minutes.", "Of these, the runs added for the analysis of the band edges (methods run: r²SCAN) used 6.1 vCPU-minutes.", "A calculation may also rest on runs that weren't added for it."]}}